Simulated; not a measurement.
{"formula": "La8CuSn2", "space_group": "C2/m", "property": "optical response and colour of a metal", "method": {"name": "r²SCAN", "program": "dft", "known_error": "In our tests on 21 metals, its reflectance near 633 nm missed the measured one by 4 percentage points in the median, but by 19 to 28 in copper, TiN and AuAl₂, and in an earlier test by 38 in VN."}, "notes": ["The spectrum is that of independent particles, without local fields or spin–orbit coupling. The free electrons' damping isn't calculated, but taken as 0.1 eV. The transitions between bands are smeared by 0.1 eV, and their lifetimes, which would smooth peaks and dips, are left out.", "A reflectance is a flat surface's at normal incidence, and the colour is that of its mirror reflection in daylight. They and ε are means over polarisations. The film is free-standing and has that mean ε, and the sunlight is AM1.5G. The sphere is far smaller than the wavelength, and a value for a range is a mean over photon energy.", "r²SCAN misplaces the f levels of La, so the transitions from or to them are unreliable.", "The lowest plasmon is taken as the first energy at which ε₁ rises through zero with an ε₂ under 2, or under 5 if that zero is sharp. The strongest peak of energy loss can lie far higher. Over 8 eV ε₁ often grazes zero, so the plasmon can be many eV wide, and another zero could have counted. Its energy hasn't been tested against measurement."], "values": {"unscreened_plasma_energy_of_free_electrons_eV": 1.88, "least_unscreened_plasma_energy_over_polarisations_eV": 1.53, "polarisation_of_plasmon_and_onset": "in the direction in which the crystal conducts best", "lowest_plasmon_eV": 11.52, "interband_onset_eV": null, "reflectance_percent": {"450 nm": 53, "550 nm": 57, "633 nm": 58, "650 nm": 59}, "permittivity_at_633_nm": {"ε1": -4.5, "ε2": 19}, "interband_ε2": {"0.5 eV": 85, "0.75 eV": 56, "1 eV": 40, "1.25 eV": 33, "1.5 eV": 30, "2 eV": 19, "3 eV": 12, "5 eV": 5.4}, "plasmonic_quality_−ε1/ε2_at_633_nm": 0.23, "colour_CIELAB": {"L*": 80, "a*": -1, "b*": 3, "C*": 3}, "sunlight_absorbed_by_an_opaque_piece_percent": 39, "daylight_through_a_10_nm_film_percent": 24, "width_of_hyperbolic_range_eV": 0.0, "absorption_of_a_small_sphere_in_water_um2_per_um3": {"400 to 700 nm": 18, "700 to 1350 nm": 4.7}, "mean_interband_ε2_from_800_to_2500_nm": 45}, "structure": {"cell": {"a": 20.18, "b": 5.293, "c": 6.981, "beta": 107.91}, "sites": [["La", "4i", 0.0884, 0, 0.454], ["La", "4i", 0.1512, 0, 0.9875], ["La", "4i", 0.2821, 0, 0.7004], ["La", "4i", 0.4883, 0, 0.2088], ["Cu", "2a", 0, 0, 0], ["Sn", "4i", 0.3257, 0, 0.272]], "relaxed_in": "r²SCAN", "starting_structure": "a calculated one from the Alexandria database"}, "ground_state": {"method": "r²SCAN", "program": "dft", "energy_above_hull_meV_per_atom": 32, "magnetic_order": "none"}, "notes_on_the_results": {"notes": ["The free electrons' plasma energy is 1.88 eV (2.1 nearly perpendicular to the ab plane, 2.0 along b and 1.5 at 8° from a). The plasmon is given for light polarised in the direction in which the crystal conducts best. With the transitions between bands, the lowest plasmon lies at 11.52 eV, where that polarisation's ε₁ rises through zero and ε₂, with the free electrons' part, is 0.58.", "For light polarised in the direction in which the crystal conducts best, the ε₂ of the transitions between bands is already over 1 at 0.3 eV, the lowest energy that is looked at, so no onset is given. A clear window, in which it stays under 1 just above the plasmon, is looked for only where the plasmon lies under 5 eV.", "At 633 nm, depending on the polarisation, the reflectance runs from 56 to 60%, a contrast of 3 points by the unrounded values.", "The absorption of a small sphere of it in water has no strong, clear peak between 0.5 and 5 eV, but rises to 95 μm² per μm³ by 5 eV. The sphere's plasmon needs ε₁ near −3.5 and a small ε₂.", "From 0.3 eV, the lowest energy that is looked at, to 1.45 eV, ε₁ is negative for one polarisation and positive for another. But to count as hyperbolic it has to be larger in size than ε₂ in both, and no such range is 0.05 eV wide. Within that stretch it comes nearest at 0.53 eV, where ε is −16 + 90i nearly perpendicular to the ab plane and 14 + 76i at 5° from a."]}, "run_times": {"this_property": ["r²SCAN single point with independent-particle optics (11 atoms, 200 k-points, 100-point k-mesh for the optics, 260 bands, k·p interpolation between the k-points): 88 s on 16 vCPUs (AMD EPYC)."]}}